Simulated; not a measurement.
{"formula": "K3BeCl5", "space_group": "I4/mcm", "property": "effective masses", "method": {"name": "r²SCAN+rVV10 without spin–orbit coupling or phonons, as the bare bands' conductivity masses, averaged over each edge's carriers at 300 K", "program": "The DFT code and BoltzTraP2 26.3.1", "known_error": "In our tests against HSE06 with spin–orbit coupling, r²SCAN's mean masses were 8% off for the electrons of 12 semiconductors and 13% off for the holes of nine, which were mostly too light."}, "notes": ["A carrier's mass is the harmonic mean over directions.", "The distance to the next band is the least at one k-point, among the states within 0.1 eV of the edge.", "Coordinates of k are in the reciprocal axes of the conventional cell.", "The remaining notes are on the crystal's structure and ground state.", "The gap of a halide in r²SCAN+rVV10 is typically 25 to 35% too narrow, by our tests."], "structure": {"cell": {"a": 8.349, "c": 12.99}, "sites": [["K", "4a", 0, 0, 0.25], ["K", "8h", 0.1644, 0.6644, 0], ["Be", "4b", 0, 0.5, 0.25], ["Cl", "4c", 0, 0, 0], ["Cl", "16l", 0.1376, 0.6376, 0.3429]], "relaxed_in": "r²SCAN+rVV10", "starting_structure": "a calculated one from the Alexandria database"}, "values": {"electron_mass_mₑ": 0.43, "electron_density_of_states_mass_mₑ": 0.42, "effective_density_of_conduction_states_at_300_K_per_cm3": 6.9e+18, "conduction_bottom_at": "Γ", "distance_to_the_next_conduction_band_eV": 1.47, "hole_mass_mₑ": 2.8, "hole_masses_by_direction_mₑ": {"in the ab plane": 3.0, "along c": 2.4}, "hole_density_of_states_mass_mₑ": 2.7, "effective_density_of_valence_states_at_300_K_per_cm3": 1.1e+20, "valence_top_at": "zone-boundary point k = (0, 0, 1)", "distance_to_the_next_valence_band_eV": 0.05}, "ground_state": {"method": "r²SCAN+rVV10", "program": "dft", "energy_above_hull_meV_per_atom": 0, "magnetic_order": "none"}, "run_times": {"this_property": ["r²SCAN+rVV10 single point with band energies, 6 runs (18 atoms, 3×3×3 k-mesh): from 4 s (bands at 18 k-points) to 30 s (bands at 320 k-points) on 16 vCPUs, summing to 87 s.", "BoltzTraP2, band interpolation and Boltzmann transport (18 atoms, 9 bands, 219 irreducible k-points): 8 s on 4 vCPUs (AMD EPYC).", "Together these used 24 vCPU-minutes."]}}